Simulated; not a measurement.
{"formula": "CoInPaS3", "space_group": "Cmcm", "property": "plasma frequency and Fermi velocity", "method": {"name": "r²SCAN", "program": "The DFT code and BoltzTraP2 26.3.1", "known_error": "In our tests on 28 metals, its plasma frequencies missed the measured ones by 13% in the median and were mostly too high, most of all in the magnets Fe and FeSn, at 1.7 and 2.6 times the measured."}, "notes": ["BoltzTraP2 interpolated the bands from 344 irreducible k-points. The sums over the Fermi surface are at 300 K, without spin–orbit coupling. The plasma frequency is Drude's, unscreened. All electrons are taken to have one mean free path λ, which isn't calculated. Correlations that make electrons heavier are left out.", "In reality an actinide's 5f bands are much changed by spin–orbit coupling and by correlation, which are left out, so these figures are only a rough guide wherever those bands reach the Fermi level.", "These are the figures of the magnetic order that is given, and can change much with that order.", "The remaining notes are on the crystal's structure and ground state.", "Few compounds of Pa have been made, so a missing competing phase is likelier than usual.", "A partly filled 5f shell has several states in r²SCAN, and a calculation can end in one that is up to 0.1 eV per atom above the lowest, with another gap and another ranking of the magnetic orders. In our tests, r²SCAN's volumes for metals with moments on uranium, plutonium or americium ran from 6% too small to 15% too large.", "The ground state's moments on protactinium are the spins alone, without the orbital moments that spin–orbit coupling brings. The real moments on protactinium, and their order, may be quite different, and in many such metals they vanish.", "DFT can miss strong correlation in the 5f bands of protactinium, so the real states at the Fermi level may be quite different.", "Without a U, r²SCAN can turn an insulating sulfide or selenide with moments into a metal, as r²SCAN did GaV₄S₈ in our tests, though most such metals had no gap in HSE06 either.", "r²SCAN can give a metal moments that are too large, or that the real one lacks, and can choose the wrong order.", "r²SCAN puts the magnetic metals Cr, Fe and Co too low in energy beside many of their compounds, so this crystal's energy above the hull may be too high."], "caution": "Some of these results are doubtful; see the notes after them.", "values": {"plasma_frequency_eV": 0.88, "rms_fermi_velocity_1e5_m_per_s": 1.73, "resistivity_times_mean_free_path_1e-16_ohm_m2": 120, "lowest_plasma_frequency_eV": 0.28, "highest_plasma_frequency_eV": 1.39, "resistivity_times_mean_free_path_along_best_axis_1e-16_ohm_m2": 50.3, "resistivity_times_mean_free_path_along_worst_axis_1e-16_ohm_m2": 638, "spin_polarisation_of_current_percent": -100}, "structure": {"cell": {"a": 3.755, "b": 14.629, "c": 10.053}, "sites": [["Co", "4c", 0, 0.4675, 0.25], ["In", "4c", 0, 0.7521, 0.25], ["Pa", "4a", 0, 0, 0], ["S", "4c", 0, 0.0639, 0.25], ["S", "8f", 0, 0.374, 0.0687]], "relaxed_in": "r²SCAN", "starting_structure": "a calculated one from the Alexandria database"}, "ground_state": {"method": "r²SCAN", "program": "dft", "energy_above_hull_meV_per_atom": 77, "magnetic_order": "ferrimagnetic", "kind_of_order_is_decided_in_this_method": false}, "notes_on_the_results": {"notes": ["The plasma frequency is 1.39 eV along a, 0.54 along c and 0.28 along b, with a root mean square of 0.88.", "The resistivity times λ is 50.3 × 10⁻¹⁶ Ω m² along a, 282 along c and 638 along b, with a harmonic mean of 120.", "The mean plasma frequency is 0.00 eV for the majority spin and 0.88 eV for the minority spin, which add in squares. In these sums the two spins have 0.00 and 0.23 states per eV and atom. With one relaxation time, the current's spin polarisation is 100%, in favour of the minority spin.", "In this method it has few carriers, whose number rests on a slight overlap of the bands, so these figures are only rough.", "The remaining notes are on the crystal's structure and ground state.", "The magnetic order is undecided, since the lowest states are too close to rank with confidence."]}, "run_times": {"this_property": ["r²SCAN single point with band energies, 5 runs (12 atoms, 432 k-points, spin-polarised): from 37 s (bands at 66 k-points) to 82 s (bands at 320 k-points) on 16 vCPUs (Intel Xeon), summing to 4.7 min.", "BoltzTraP2, band interpolation and Boltzmann transport, 3 runs (12 atoms, 7 bands): from 2 s (165 irreducible k-points) to 4 s (344 irreducible k-points) on 4 vCPUs (AMD EPYC), summing to 9 s.", "Together these used 75 vCPU-minutes."]}}